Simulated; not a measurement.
{"formula": "Rb3CmO4", "space_group": "P2/c", "property": "orbital make-up of the electronic states", "method": {"name": "r²SCAN, with Löwdin's projections of the states", "program": "our DFT code", "known_error": "In our tests on 61 crystals, our DFT code and VASP agreed within 0.05 eV on a centre and 1 point on a share nine times in ten, but another choice of orbitals often changes a share by 10 to 60% of itself, and typically moves a centre by 0.1 eV, or by 0.3 for an early metal's d and 0.7 for a metal's p."}, "notes": ["Our DFT code projects the states on free atoms' orbitals, made orthogonal by Löwdin's method, and our own script averages over energy, so counts and shares are approximate.", "A shell's centre is the mean energy of the middle 80% of its filled states, over all its element's atoms, and its marks are the means around their 10% and 90% points. Its count includes its share of the bonds, so a formally empty shell has one too.", "What a shell has below the lowest energy that is counted, as in the 2s bands of N, O and F, is left out, so its count can be short.", "Energies are from the valence-band top, and states are counted down to −12 eV, or −17 for Rb 4p. A shell may have gaps between its marks, so its centre is a mean and needn't be a level. Weight in a distant band can pull a mark far out, and the centre too.", "In reality the 5f states of Cm are much changed by spin–orbit coupling and by correlation, which are left out, so their figures are only a rough guide.", "The shares of the highest filled and the lowest empty state are means over any states that are degenerate with them. Those within 0.3 eV can differ, since a flatter band nearby can outweigh that state.", "The rest of the states lies in shells that aren't named, such as most elements' outer s, or in no orbital, as between the atoms. Most metals' empty p shells aren't projected on, so their neighbours' counts and shares take in part of that weight.", "The d shell of Cm is wide enough to take in part of the neighbours' states, so its weight in the filled states can be too high.", "These states are calculated without spin–orbit coupling, which would split Rb 4p.", "The remaining notes are on the crystal's structure and ground state.", "Nearly all the compounds of Cm from which the hull is built are copies of like elements' compounds, so a missing competing phase is likelier than usual.", "A partly filled 5f shell has several states in r²SCAN, and a calculation can end in one that is up to 0.1 eV per atom above the lowest, with another gap and another ranking of the magnetic orders.", "The ground state's moments on curium are the spins alone, without the orbital moments that spin–orbit coupling brings. The real moments on curium, and their order, may be quite different, or they may vanish.", "r²SCAN puts the filled 5f levels of curium too high and the empty ones too low, so the real gap may be much wider than r²SCAN's, as it was by 1.5 to 2 eV in our tests of three dioxides.", "r²SCAN can choose the wrong magnetic order, or give one to a crystal that really has none."], "caution": "The crystal's structure or ground state is in some doubt; see the notes after the results.", "structure": {"cell": {"a": 6.898, "b": 7.736, "c": 6.38, "beta": 109.58}, "sites": [["Rb", "2e", 0, 0.1154, 0.25], ["Rb", "2e", 0, 0.6405, 0.25], ["Rb", "2f", 0.5, 0.3862, 0.25], ["Cm", "2f", 0.5, 0.8929, 0.25], ["O", "4g", 0.3002, 0.2966, 0.576], ["O", "4g", 0.3239, 0.0829, 0.0238]], "relaxed_in": "r²SCAN", "starting_structure": "a guess, made by putting other elements into another crystal's structure, with its cell estimated from like compounds, by learned potentials and a fit to DFT's volumes"}, "values": {"filled_shells": {"Rb 4p": {"electrons_per_atom": 5.9, "centre_eV": -10.72, "lower_mark_eV": -11.8, "upper_mark_eV": -10.0}, "Cm 6d": {"electrons_per_atom": 1.5, "centre_eV": -2.84, "lower_mark_eV": -4.5, "upper_mark_eV": -1.9}, "Cm 5f": {"electrons_per_atom": 6.8, "centre_eV": -2.16, "lower_mark_eV": -3.1, "upper_mark_eV": -0.8}, "O 2p": {"electrons_per_atom": 4.9, "centre_eV": -2.17, "lower_mark_eV": -3.3, "upper_mark_eV": -0.9}}, "shares_within_0.3_eV_of_the_valence_band_top_percent": {"O 2p": 57, "Cm 5f": 39, "the rest": 4}, "shares_within_0.3_eV_of_the_conduction_band_bottom_percent": {"O 2p": 55, "Cm 5f": 35, "Cm 6d": 1, "the rest": 9}, "shares_of_the_highest_filled_state_percent": {"O 2p": 60, "Cm 5f": 38, "the rest": 2}, "shares_of_the_lowest_empty_state_percent": {"O 2p": 52, "Cm 5f": 37, "Cm 6d": 2, "the rest": 10}, "other_spins_edge_below_the_valence_band_top_eV": 1.05, "other_spins_edge_above_the_conduction_band_bottom_eV": 1.98, "top_and_bottom_have_opposite_spins": false}, "ground_state": {"method": "r²SCAN", "program": "our DFT code", "energy_above_hull_meV_per_atom": 0, "magnetic_order": "ferromagnetic", "kind_of_order_is_decided_in_this_method": false}, "notes_on_the_results": {"notes": ["The highest energy at which Rb 4p holds most of the states is −9.88 eV, and the next band begins 6.15 eV above that.", "The remaining notes are on the crystal's structure and ground state.", "The magnetic order is undecided, since the lowest states are too close to rank with confidence.", "The gap depends on the order: in r²SCAN and on the same k-points, another state, with opposed spins and no net moment, has a gap that is 0.06 eV wider."]}, "run_times": {"this_property": ["Our DFT code, r²SCAN single point with density of states (16 atoms, 100 k-points, 567-point k-mesh for the density of states, spin-polarised): 2.4 min on 16 vCPUs (Intel Xeon)."]}}